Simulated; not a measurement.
{"material": "amorphous SiO₂/largely crystalline HfO₂ with an oxide layer of Na", "family": "dipole layers between amorphous silica and largely crystalline hafnia", "design": {"dopant": "Na", "codopant": null, "share": 50}, "added_cations_1e14_per_cm2": {"Na": 7.26}, "method": "Learned potentials made this structure. NEP89 quenched the two films, and PET-MAD relaxed them, and then, with every mass set to 25 u, melted the middle of the stack at 5000 K, held it at 3200 K for 4.5 ps, cooled it to 1400 K in 9 ps and then to 100 K, and relaxed it. r²SCAN at 500 eV (PAW, Γ point, dipole correction) then relaxed it for up to 12 steps, towards 0.12 eV/Å. Atoms tagged 0 stayed where the potentials put them, and those tagged 2 moved as one body. The undoped stacks' and crystalline oxides' values were calculated beforehand in the DFT code, with the same PAW files. A threshold shift is the vacuum step of a blank, which is the same stack with a layer of HfO₂, less this stack's.", "check_against_measurements": "This method missed its check: for six elements, differences between mean shifts were 0.32 V off, where 0.25 was allowed and predicting no change gives 0.44. That supports a large change's direction, and not its size. The other quantities are unchecked. No measured shift was compared for Na.", "limits": "There is no silicon channel, gate metal or fixed charge, and the layer was put at the interface by hand. The potentials have no explicit long-range electrostatics. PET-MAD's energies favour large dipoles more than r²SCAN's do, so it probably exaggerates differences between layers. The slab's free faces can set its gap. The melt's height is fixed by an assumed volume for each oxide, which the added thickness mostly repeats.", "note": "This is one small glass. Its step scatters from glass to glass by 0.6 to 1.2 V, depending on the layer, so only the mean of many is a prediction. A state's shares are as the DFT code divides it among the atoms, and another division would give other shares.", "zero_of_the_shifts": "The blank only adds HfO₂ to HfO₂, which should shift nothing, yet its vacuum step lies 0.26 ± 0.05 V from that of the stack with no layer, for an unknown cause. So the zero of these shifts is unsure by about that much, and those from the blank were mostly more negative than the measured ones.", "threshold_shift_of_all_cells_V": {"mean": -1.595, "standard_error": 0.097, "cells": 127, "mean_from_the_stack_with_no_layer": -1.33}, "r2SCAN": {"vacuum_step_hafnia_less_silica_eV": 0.358, "slab_gap_eV": 3.287, "highest_filled_state_shares": {"Si": 0.0, "O": 0.93, "Hf": 0.05, "Na": 0.02}, "lowest_empty_state_shares": {"Si": 0.17, "O": 0.67, "Hf": 0.02, "Na": 0.13}, "threshold_shift_V": -2.29, "largest_force_left_eV_per_angstrom": 0.083, "dopants": {"Na": {"effective_coordination_number": 4.18, "oxygen_bond_angstrom": 2.398, "share_of_its_oxygens_on_Si": 0.38, "share_of_its_oxygens_on_Hf": 0.71}}, "Si_O_Si_bridges": 46, "oxygens_on_one_Si": 4, "O_O_bonds": 0}, "structure_from_the_learned_potentials": {"cell_angstrom": [10.5, 10.5, 28.0], "elements": "Si O O O O Si Si O O O Si O Si O O Si Si O Si Si O O O O O O O Si O O Si O O O O O O O Si O Si Si O O Si O Si O O O O Si O O O O Si O O O Si O O Si O O Si O O Si Si Si O Hf Hf O O O O O O O O Hf O Hf O O O O O Hf O Hf O Hf O O O O O Hf Hf O O Hf Hf O O O O O Hf Hf O O O O Hf Hf O O O O Hf Hf O O O O Hf Hf O O Hf Hf O Hf Hf O O O Hf O Na O Na Na O Na O Na O Na Na Na", "tags": "000001011011011100101010101100101100001101100101011011011110000110100100221222121111112221212121122121112212111222111122122112111222222112212211111111111111", "positions_angstrom": [[2.89, 8.423, 5.711], [7.888, 6.806, 6.059], [8.286, 2.009, 7.037], [9.665, 8.575, 5.563], [4.387, 8.602, 5.135], [9.19, 1.998, 12.366], [6.776, 9.222, 8.592], [4.144, 3.319, 9.734], [1.0, 4.977, 13.149], [8.072, 8.752, 7.728], [0.363, 9.274, 12.296], [0.05, 5.312, 10.515], [1.938, 3.24, 6.778], [7.34, 10.473, 9.49], [8.433, 6.074, 12.785], [9.112, 5.682, 9.855], [1.843, 8.073, 8.252], [3.144, 2.26, 6.298], [8.385, 7.47, 11.934], [1.388, 6.0, 6.252], [6.195, 2.082, 10.475], [4.971, 0.527, 5.545], [1.539, 8.171, 12.153], [1.742, 9.541, 5.353], [7.96, 4.75, 10.555], [8.966, 5.626, 8.247], [8.747, 7.195, 10.377], [7.681, 4.721, 12.166], [0.643, 9.047, 7.71], [0.4, 2.81, 6.473], [0.39, 1.094, 10.07], [2.182, 4.626, 6.015], [4.208, 7.946, 11.569], [8.452, 3.415, 12.776], [7.006, 9.18, 5.3], [5.868, 2.868, 5.99], [1.496, 6.551, 7.784], [10.315, 5.756, 5.955], [2.658, 7.637, 11.167], [6.061, 8.241, 9.684], [8.16, 8.385, 6.134], [6.84, 0.659, 10.873], [7.943, 0.947, 12.018], [10.125, 0.452, 6.083], [8.85, 5.644, 6.624], [2.0, 1.425, 9.934], [0.329, 9.528, 6.173], [2.292, 8.286, 9.749], [4.987, 1.571, 8.049], [10.038, 2.155, 10.978], [2.523, 6.04, 11.168], [9.874, 1.693, 7.055], [0.284, 10.2, 10.929], [5.686, 10.178, 11.485], [2.157, 7.042, 5.275], [6.825, 7.929, 12.153], [5.656, 8.57, 11.224], [2.019, 3.66, 11.089], [9.393, 8.578, 12.485], [5.635, 9.435, 7.465], [4.702, 1.822, 6.456], [6.578, 3.609, 8.351], [3.113, 8.473, 7.328], [1.261, 5.013, 11.606], [0.745, 9.86, 13.714], [1.97, 3.516, 8.362], [2.533, 2.954, 9.757], [10.328, 1.296, 8.539], [8.047, 4.34, 6.159], [5.508, 2.658, 9.132], [7.188, 3.207, 6.881], [5.518, 9.542, 5.852], [3.458, 2.131, 21.037], [10.458, 0.66, 22.43], [1.72, 7.372, 17.513], [6.954, 2.13, 21.042], [5.203, 4.618, 22.807], [5.209, 7.059, 22.858], [5.162, 9.108, 19.109], [5.21, 9.867, 22.803], [3.345, 6.323, 17.002], [6.595, 1.143, 17.881], [8.769, 8.689, 19.214], [3.291, 10.013, 18.755], [0.191, 9.28, 16.8], [10.41, 4.872, 18.622], [10.455, 4.658, 20.85], [10.452, 7.382, 21.045], [10.463, 9.909, 20.846], [8.898, 0.687, 18.785], [1.71, 9.864, 22.801], [5.22, 7.646, 17.026], [3.455, 4.659, 20.851], [3.54, 4.989, 18.711], [10.456, 2.133, 21.044], [6.859, 5.072, 18.527], [1.63, 8.673, 19.189], [3.456, 7.379, 21.047], [8.704, 4.618, 22.806], [5.111, 8.198, 15.2], [6.96, 7.378, 21.039], [1.896, 2.302, 17.573], [0.044, 0.341, 15.284], [10.429, 3.225, 17.23], [1.71, 1.806, 22.853], [3.459, 0.66, 22.428], [5.21, 2.433, 17.104], [8.702, 7.062, 22.865], [3.236, 8.878, 17.154], [7.014, 3.556, 17.035], [8.72, 3.439, 19.219], [3.462, 9.904, 20.846], [6.956, 5.912, 22.434], [8.704, 3.248, 21.332], [5.176, 3.591, 19.068], [6.928, 8.844, 17.147], [8.696, 5.878, 18.648], [10.008, 1.634, 13.654], [6.955, 0.662, 22.433], [8.706, 8.498, 21.33], [1.458, 0.708, 18.73], [1.704, 4.614, 22.806], [8.71, 9.871, 22.798], [0.327, 6.101, 16.861], [8.489, 2.248, 17.587], [1.705, 8.495, 21.33], [1.708, 6.036, 19.013], [1.567, 1.384, 15.801], [3.751, 1.185, 17.814], [5.204, 1.811, 22.86], [5.205, 3.25, 21.332], [5.209, 8.496, 21.331], [1.7, 7.057, 22.859], [6.956, 9.908, 20.849], [10.451, 5.91, 22.435], [7.113, 9.912, 18.749], [1.758, 3.524, 19.194], [1.707, 3.248, 21.33], [3.453, 5.91, 22.437], [5.157, 6.192, 18.92], [8.704, 1.811, 22.859], [6.957, 4.656, 20.851], [10.391, 9.883, 18.741], [3.392, 3.652, 17.028], [6.271, 2.726, 13.813], [5.248, 1.639, 15.345], [4.456, 4.933, 11.364], [8.706, 7.383, 17.044], [8.819, 1.029, 15.981], [6.286, 6.514, 14.333], [6.18, 4.704, 12.658], [2.357, 5.106, 15.27], [6.542, 6.141, 16.77], [3.669, 10.241, 15.304], [6.704, 10.323, 15.493], [10.134, 3.874, 14.613]]}, "structure_after_r2SCAN": {"cell_angstrom": [10.5, 10.5, 28.0], "elements": "Si O O O O Si Si O O O Si O Si O O Si Si O Si Si O O O O O O O Si O O Si O O O O O O O Si O Si Si O O Si O Si O O O O Si O O O O Si O O O Si O O Si O O Si O O Si Si Si O Hf Hf O O O O O O O O Hf O Hf O O O O O Hf O Hf O Hf O O O O O Hf Hf O O Hf Hf O O O O O Hf Hf O O O O Hf Hf O O O O Hf Hf O O O O Hf Hf O O Hf Hf O Hf Hf O O O Hf O Na O Na Na O Na O Na O Na Na Na", "tags": "000001011011011100101010101100101100001101100101011011011110000110100100221222121111112221212121122121112212111222111122122112111222222112212211111111111111", "positions_angstrom": [[2.89, 8.423, 5.711], [7.888, 6.806, 6.059], [8.286, 2.009, 7.037], [9.665, 8.575, 5.563], [4.387, 8.602, 5.135], [9.049, 2.177, 12.157], [6.776, 9.222, 8.592], [4.121, 3.365, 9.741], [0.832, 5.088, 13.114], [8.072, 8.752, 7.728], [0.4, 9.49, 12.398], [0.018, 5.398, 10.458], [1.938, 3.24, 6.778], [7.291, 10.52, 9.436], [8.489, 6.176, 12.714], [9.071, 5.81, 9.847], [1.843, 8.073, 8.252], [3.144, 2.26, 6.298], [8.464, 7.6, 11.934], [1.388, 6.0, 6.252], [6.152, 2.129, 10.461], [4.971, 0.527, 5.545], [1.675, 8.501, 12.215], [1.742, 9.541, 5.353], [7.849, 4.957, 10.506], [8.966, 5.626, 8.247], [8.81, 7.352, 10.354], [7.574, 4.924, 12.12], [0.643, 9.047, 7.71], [0.4, 2.81, 6.473], [0.337, 1.21, 10.086], [2.182, 4.626, 6.015], [4.245, 7.987, 11.556], [8.262, 3.53, 12.63], [7.006, 9.18, 5.3], [5.868, 2.868, 5.99], [1.496, 6.551, 7.784], [10.315, 5.756, 5.955], [2.67, 7.762, 11.228], [6.089, 8.239, 9.683], [8.16, 8.385, 6.134], [6.788, 0.703, 10.823], [7.935, 0.984, 11.907], [10.125, 0.452, 6.083], [8.85, 5.644, 6.624], [1.954, 1.525, 10.012], [0.329, 9.528, 6.173], [2.262, 8.28, 9.756], [4.987, 1.571, 8.049], [9.896, 2.356, 10.774], [2.452, 6.179, 11.318], [9.874, 1.693, 7.055], [0.226, 10.373, 11.004], [5.637, 10.226, 11.42], [2.157, 7.042, 5.275], [6.906, 8.089, 12.148], [5.683, 8.614, 11.215], [2.002, 3.806, 11.085], [9.496, 8.655, 12.535], [5.635, 9.435, 7.465], [4.702, 1.822, 6.456], [6.578, 3.609, 8.351], [3.113, 8.473, 7.328], [1.177, 5.135, 11.595], [0.691, 10.126, 13.818], [1.97, 3.516, 8.362], [2.512, 3.032, 9.786], [10.328, 1.296, 8.539], [8.047, 4.34, 6.159], [5.474, 2.697, 9.126], [7.188, 3.207, 6.881], [5.518, 9.542, 5.852], [2.96, 2.88, 20.75], [9.96, 1.409, 22.143], [1.238, 8.094, 17.224], [6.456, 2.879, 20.754], [4.705, 5.367, 22.52], [4.711, 7.808, 22.571], [4.677, 9.826, 18.796], [4.712, 10.616, 22.516], [2.883, 7.052, 16.722], [6.147, 1.898, 17.603], [8.256, 9.421, 18.936], [2.806, 10.722, 18.467], [-0.307, 9.843, 16.596], [9.937, 5.612, 18.327], [9.957, 5.407, 20.563], [9.954, 8.131, 20.758], [9.965, 10.658, 20.559], [8.456, 1.381, 18.373], [1.212, 10.613, 22.514], [4.741, 8.366, 16.743], [2.957, 5.408, 20.564], [3.07, 5.73, 18.427], [9.958, 2.882, 20.757], [6.392, 5.776, 18.232], [1.166, 9.385, 18.91], [2.958, 8.128, 20.76], [8.206, 5.367, 22.518], [4.68, 8.844, 14.888], [6.462, 8.126, 20.752], [1.422, 3.016, 17.352], [-0.342, 0.835, 15.116], [9.978, 3.953, 16.958], [1.212, 2.555, 22.566], [2.961, 1.409, 22.141], [4.71, 3.135, 16.832], [8.204, 7.811, 22.578], [2.747, 9.62, 16.838], [6.54, 4.26, 16.643], [8.188, 4.163, 18.894], [2.964, 10.653, 20.559], [6.458, 6.661, 22.147], [8.206, 3.997, 21.045], [4.713, 4.33, 18.756], [6.448, 9.593, 16.838], [8.219, 6.602, 18.366], [10.014, 1.826, 13.324], [6.457, 1.411, 22.146], [8.208, 9.247, 21.042], [0.96, 1.4, 18.444], [1.206, 5.363, 22.519], [8.212, 10.62, 22.511], [-0.136, 6.807, 16.587], [8.031, 2.981, 17.273], [1.207, 9.244, 21.042], [1.231, 6.771, 18.733], [1.048, 2.034, 15.602], [3.274, 1.93, 17.613], [4.706, 2.56, 22.573], [4.707, 3.999, 21.045], [4.711, 9.245, 21.044], [1.202, 7.806, 22.572], [6.459, 10.657, 20.562], [9.953, 6.659, 22.148], [6.622, 10.646, 18.45], [1.264, 4.259, 18.919], [1.209, 3.997, 21.043], [2.955, 6.659, 22.15], [4.691, 6.92, 18.626], [8.206, 2.56, 22.572], [6.459, 5.404, 20.564], [9.907, 10.562, 18.51], [2.897, 4.368, 16.75], [6.565, 3.42, 14.36], [4.774, 2.326, 15.082], [4.151, 4.596, 11.857], [8.234, 8.107, 16.752], [8.465, 1.878, 15.545], [5.881, 6.992, 14.212], [6.11, 5.022, 12.692], [1.826, 5.792, 15.09], [6.081, 6.861, 16.5], [3.099, 10.845, 14.884], [6.11, 10.902, 15.09], [10.058, 3.894, 14.52]]}, "run_times": ["melt and quench of 2 cells with the learned potential PET-MAD, 64 runs (156 atoms): 2,113 to 5,849 s each on 4 vCPUs (AMD EPYC, Intel Xeon).", "r²SCAN relaxation, 127 runs (156 atoms): 108 to 734 s each on 16 vCPUs (AMD EPYC, Intel Xeon).", "HSE06 single point, 4 runs (156 atoms): 373 to 751 s each on 16 vCPUs (AMD EPYC, Intel Xeon)."]}